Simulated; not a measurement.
{"material": "amorphous Si₀.₅Ta₀.₅O₁.₉₃N₀.₂₁ on GaN", "family": "amorphous insulators on GaN and silicon carbide", "design": {"channel": "GaN", "host": "Si", "guest": "Ta", "share": 0.5, "nitrogen": 0.1}, "what": "one periodic stack of amorphous Si₀.₅Ta₀.₅O₁.₉₃N₀.₂₁ and GaN(0001), with two interfaces", "formula": "Ga120Ta18H18N128O78Si18", "method": "Quenched from the melt with the learned potential PET-MAD, and partly relaxed in r²SCAN with the channel's inner planes held. The barriers use this stack's line-up, HSE06 edges for the channel, and dielectric-dependent PBE0 edges for the vibrating glass. The channel is two mirrored halves, whose backs are capped with hydrogen and face each other across a gap.", "check_against_measurements": {"summary": "Barriers for holes were compared with 18 photoemission values from three groups, mostly of simple oxides on GaN. A change of insulator within one group's values was 0.63 eV off, against 1.03 eV for predicting no change, but among the metal oxides alone it was hardly better than predicting no change. Barriers for electrons failed the same check (1.6 eV off, no better than no change), and oxynitrides, the interface's own dipole and the other properties are unchecked.", "properties": {"barrier for holes": {"bar": "missed, with an error in a change of 0.63 eV, where 0.5 was allowed and predicting no change gives 1.03", "least_change_taken_as_resolved": "0.65 eV"}}, "failed": {"barrier for electrons": "an error in a change of 1.63 eV, against a bar of 0.50 and 1.60 for predicting no change"}}, "known_limit": "Against 12 measured cases on GaN and SiC, ten of this method's conduction edges were within about 0.8 eV, as often high as low. MgO's was about 3 eV too low, and that of an oxide of Al and Ti 1.5 eV too high. So a change in the barrier for electrons between insulators was no better than predicting none.", "caveats": ["By our own rule, a cell is partly crystallised if its cations' strongest Bragg peak is over half a perfect crystal's. Glassy ones have 0.15 to 0.4 of it, and some lie between.", "The hybrid's gaps of these glasses can miss those of real films by about 2 eV either way. Silica's is 9.9 eV against a measured 8.9 (Afanas'ev and Stesmans, 2000), and MgO's barriers on GaN are 2.3 eV for holes and 0.1 for electrons, against a measured 1.2 and 2.8 (Supardan and colleagues, 2019)."], "against_photoemission": "This very pair wasn't compared. In the check's SiO₂ on GaN, the barrier for holes is within 0.1 eV of the median of 2 series of measurements (whose values span 1.2 eV). In the check's Ta₂O₅ on GaN, the insulator's conduction edge over the channel's valence edge is 0.78 eV above one group's measured value, and the barrier for holes is 0.44 eV above one group's measured value. Nitrogen moves the valence edge, and this design may miss by another amount.", "quench_ps": 13.8, "partly_crystallised": false, "strongest_bragg_peak_of_the_cations": 0.204, "barriers_ev": {"electrons": 0.669, "holes": 2.328}, "r2scan_gap_at_one_k_point_ev": 1.69, "largest_force_left_ev_angstrom": 0.122, "structure_from_learned_potential": {"lattice_angstrom": [[9.567, 5.524, 0.0], [-9.567, 5.524, 0.0], [0.0, 0.0, 47.828]], "sites_fractional": [["Ga", 0.011, 0.5079, 0.5875], ["Ga", 0.1659, 0.8381, 0.5837], ["Ga", 0.9961, 0.0011, 0.5863], ["Ga", 0.1663, 0.3323, 0.5826], ["Ga", 0.3174, 0.6582, 0.584], ["Ga", 0.3308, 0.1678, 0.5867], ["Ga", 0.5007, 0.4975, 0.5844], ["Ga", 0.6509, 0.8229, 0.5904], ["Ga", 0.5016, 0.0025, 0.5877], ["Ga", 0.6682, 0.3385, 0.5862], ["Ga", 0.8358, 0.6748, 0.5861], ["Ga", 0.8357, 0.171, 0.5875], ["N", 0.163, 0.6719, 0.5702], ["N", 0.3373, 0.0042, 0.5737], ["N", 0.1643, 0.1658, 0.5714], ["N", 0.3345, 0.5006, 0.5719], ["N", 0.4904, 0.8287, 0.5742], ["N", 0.4989, 0.3306, 0.5725], ["N", 0.6667, 0.6694, 0.5734], ["N", 0.8211, 0.9946, 0.5757], ["N", 0.6684, 0.1697, 0.574], ["N", 0.8395, 0.5058, 0.5741], ["N", 0.9998, 0.8401, 0.5716], ["N", 0.9998, 0.3366, 0.5726], ["Ga", 0.1656, 0.6667, 0.5309], ["Ga", 0.3346, 0.001, 0.5326], ["Ga", 0.1664, 0.1657, 0.5316], ["Ga", 0.3339, 0.5003, 0.5314], ["Ga", 0.4994, 0.8331, 0.533], ["Ga", 0.4996, 0.3323, 0.5321], ["Ga", 0.6674, 0.6683, 0.5326], ["Ga", 0.8311, 0.9988, 0.5337], ["Ga", 0.6671, 0.1671, 0.5329], ["Ga", 0.8349, 0.5012, 0.5329], ["Ga", 0.9998, 0.8344, 0.5317], ["Ga", 0.9992, 0.334, 0.532], ["N", 0.0, 0.5, 0.519], ["N", 0.1667, 0.8333, 0.519], ["N", 0.0, 0.0, 0.519], ["N", 0.1667, 0.3333, 0.519], ["N", 0.3333, 0.6667, 0.519], ["N", 0.3333, 0.1667, 0.519], ["N", 0.5, 0.5, 0.519], ["N", 0.6667, 0.8333, 0.519], ["N", 0.5, 0.0, 0.519], ["N", 0.6667, 0.3333, 0.519], ["N", 0.8333, 0.6667, 0.519], ["N", 0.8333, 0.1667, 0.519], ["Ga", 0.0, 0.5, 0.478], ["Ga", 0.1667, 0.8333, 0.478], ["Ga", 0.0, 0.0, 0.478], ["Ga", 0.1667, 0.3333, 0.478], ["Ga", 0.3333, 0.6667, 0.478], ["Ga", 0.3333, 0.1667, 0.478], ["Ga", 0.5, 0.5, 0.478], ["Ga", 0.6667, 0.8333, 0.478], ["Ga", 0.5, 0.0, 0.478], ["Ga", 0.6667, 0.3333, 0.478], ["Ga", 0.8333, 0.6667, 0.478], ["Ga", 0.8333, 0.1667, 0.478], ["N", 0.1667, 0.6667, 0.4646], ["N", 0.3333, 1.0, 0.4646], ["N", 0.1667, 0.1667, 0.4646], ["N", 0.3333, 0.5, 0.4646], ["N", 0.5, 0.8333, 0.4646], ["N", 0.5, 0.3333, 0.4646], ["N", 0.6667, 0.6667, 0.4646], ["N", 0.8333, 1.0, 0.4646], ["N", 0.6667, 0.1667, 0.4646], ["N", 0.8333, 0.5, 0.4646], ["N", 0.0, 0.8333, 0.4646], ["N", 1.0, 0.3333, 0.4646], ["Ga", 0.1667, 0.6667, 0.4237], ["Ga", 0.3333, 1.0, 0.4237], ["Ga", 0.1667, 0.1667, 0.4237], ["Ga", 0.3333, 0.5, 0.4237], ["Ga", 0.5, 0.8333, 0.4237], ["Ga", 0.5, 0.3333, 0.4237], ["Ga", 0.6667, 0.6667, 0.4237], ["Ga", 0.8333, 1.0, 0.4237], ["Ga", 0.6667, 0.1667, 0.4237], ["Ga", 0.8333, 0.5, 0.4237], ["Ga", 0.0, 0.8333, 0.4237], ["Ga", 1.0, 0.3333, 0.4237], ["N", 0.0, 0.5, 0.4103], ["N", 0.1667, 0.8333, 0.4103], ["N", 0.0, 0.0, 0.4103], ["N", 0.1667, 0.3333, 0.4103], ["N", 0.3333, 0.6667, 0.4103], ["N", 0.3333, 0.1667, 0.4103], ["N", 0.5, 0.5, 0.4103], ["N", 0.6667, 0.8333, 0.4103], ["N", 0.5, 0.0, 0.4103], ["N", 0.6667, 0.3333, 0.4103], ["N", 0.8333, 0.6667, 0.4103], ["N", 0.8333, 0.1667, 0.4103], ["Ga", 0.0, 0.5, 0.3694], ["Ga", 0.1667, 0.8333, 0.3694], ["Ga", 0.0, 0.0, 0.3694], ["Ga", 0.1667, 0.3333, 0.3694], ["Ga", 0.3333, 0.6667, 0.3694], ["Ga", 0.3333, 0.1667, 0.3694], ["Ga", 0.5, 0.5, 0.3694], ["Ga", 0.6667, 0.8333, 0.3694], ["Ga", 0.5, 0.0, 0.3694], ["Ga", 0.6667, 0.3333, 0.3694], ["Ga", 0.8333, 0.6667, 0.3694], ["Ga", 0.8333, 0.1667, 0.3694], ["N", 0.1667, 0.6667, 0.356], ["N", 0.3333, 1.0, 0.356], ["N", 0.1667, 0.1667, 0.356], ["N", 0.3333, 0.5, 0.356], ["N", 0.5, 0.8333, 0.356], ["N", 0.5, 0.3333, 0.356], ["N", 0.6667, 0.6667, 0.356], ["N", 0.8333, 1.0, 0.356], ["N", 0.6667, 0.1667, 0.356], ["N", 0.8333, 0.5, 0.356], ["N", 0.0, 0.8333, 0.356], ["N", 1.0, 0.3333, 0.356], ["H", 0.3333, 1.0, 0.3347], ["H", 0.1667, 0.1667, 0.3347], ["H", 0.3333, 0.5, 0.3347], ["H", 0.5, 0.8333, 0.3347], ["H", 0.6667, 0.6667, 0.3347], ["H", 0.6667, 0.1667, 0.3347], ["H", 0.8333, 0.5, 0.3347], ["H", 0.0, 0.8333, 0.3347], ["H", 1.0, 0.3333, 0.3347], ["Ga", 0.9999, 0.4999, 0.0009], ["Ga", 0.1725, 0.8334, 0.9975], ["Ga", 0.0052, 0.0013, 0.9982], ["Ga", 0.1698, 0.3352, 0.0004], ["Ga", 0.3315, 0.6649, 0.0004], ["Ga", 0.3401, 0.1705, 0.0005], ["Ga", 0.5044, 0.5003, 0.0005], ["Ga", 0.6686, 0.8325, 0.9996], ["Ga", 0.5033, 0.0034, 0.9985], ["Ga", 0.6699, 0.3339, 0.0008], ["Ga", 0.8343, 0.6648, 0.9992], ["Ga", 0.8366, 0.1682, 0.0011], ["N", 0.1672, 0.6675, 0.014], ["N", 0.336, 0.0009, 0.013], ["N", 0.1689, 0.1674, 0.0127], ["N", 0.3379, 0.5023, 0.0136], ["N", 0.5008, 0.8331, 0.0123], ["N", 0.5044, 0.3352, 0.0154], ["N", 0.6713, 0.6684, 0.0135], ["N", 0.8378, 0.0001, 0.0125], ["N", 0.6688, 0.1659, 0.0134], ["N", 0.8356, 0.5014, 0.0137], ["N", 0.0035, 0.8335, 0.0114], ["N", 0.0013, 0.333, 0.0144], ["Ga", 0.1668, 0.6673, 0.0542], ["Ga", 0.3337, 0.9998, 0.0535], ["Ga", 0.1671, 0.1667, 0.0537], ["Ga", 0.3343, 0.5005, 0.0542], ["Ga", 0.5, 0.8334, 0.0535], ["Ga", 0.5005, 0.3335, 0.0548], ["Ga", 0.6674, 0.6666, 0.054], ["Ga", 0.8344, 0.9998, 0.0537], ["Ga", 0.6663, 0.1663, 0.0541], ["Ga", 0.8336, 0.5003, 0.0542], ["Ga", 0.0011, 0.8334, 0.053], ["Ga", 0.0003, 0.3335, 0.0545], ["N", 0.0, 0.5, 0.0677], ["N", 0.1667, 0.8333, 0.0677], ["N", 0.0, 0.0, 0.0677], ["N", 0.1667, 0.3333, 0.0677], ["N", 0.3333, 0.6667, 0.0677], ["N", 0.3333, 0.1667, 0.0677], ["N", 0.5, 0.5, 0.0677], ["N", 0.6667, 0.8333, 0.0677], ["N", 0.5, 0.0, 0.0677], ["N", 0.6667, 0.3333, 0.0677], ["N", 0.8333, 0.6667, 0.0677], ["N", 0.8333, 0.1667, 0.0677], ["Ga", 0.0, 0.5, 0.1086], ["Ga", 0.1667, 0.8333, 0.1086], ["Ga", 0.0, 0.0, 0.1086], ["Ga", 0.1667, 0.3333, 0.1086], ["Ga", 0.3333, 0.6667, 0.1086], ["Ga", 0.3333, 0.1667, 0.1086], ["Ga", 0.5, 0.5, 0.1086], ["Ga", 0.6667, 0.8333, 0.1086], ["Ga", 0.5, 0.0, 0.1086], ["Ga", 0.6667, 0.3333, 0.1086], ["Ga", 0.8333, 0.6667, 0.1086], ["Ga", 0.8333, 0.1667, 0.1086], ["N", 0.1667, 0.6667, 0.122], ["N", 0.3333, 1.0, 0.122], ["N", 0.1667, 0.1667, 0.122], ["N", 0.3333, 0.5, 0.122], ["N", 0.5, 0.8333, 0.122], ["N", 0.5, 0.3333, 0.122], ["N", 0.6667, 0.6667, 0.122], ["N", 0.8333, 1.0, 0.122], ["N", 0.6667, 0.1667, 0.122], ["N", 0.8333, 0.5, 0.122], ["N", 0.0, 0.8333, 0.122], ["N", 1.0, 0.3333, 0.122], ["Ga", 0.1667, 0.6667, 0.1629], ["Ga", 0.3333, 1.0, 0.1629], ["Ga", 0.1667, 0.1667, 0.1629], ["Ga", 0.3333, 0.5, 0.1629], ["Ga", 0.5, 0.8333, 0.1629], ["Ga", 0.5, 0.3333, 0.1629], ["Ga", 0.6667, 0.6667, 0.1629], ["Ga", 0.8333, 1.0, 0.1629], ["Ga", 0.6667, 0.1667, 0.1629], ["Ga", 0.8333, 0.5, 0.1629], ["Ga", 0.0, 0.8333, 0.1629], ["Ga", 1.0, 0.3333, 0.1629], ["N", 0.0, 0.5, 0.1763], ["N", 0.1667, 0.8333, 0.1763], ["N", 0.0, 0.0, 0.1763], ["N", 0.1667, 0.3333, 0.1763], ["N", 0.3333, 0.6667, 0.1763], ["N", 0.3333, 0.1667, 0.1763], ["N", 0.5, 0.5, 0.1763], ["N", 0.6667, 0.8333, 0.1763], ["N", 0.5, 0.0, 0.1763], ["N", 0.6667, 0.3333, 0.1763], ["N", 0.8333, 0.6667, 0.1763], ["N", 0.8333, 0.1667, 0.1763], ["Ga", 0.0, 0.5, 0.2172], ["Ga", 0.1667, 0.8333, 0.2172], ["Ga", 0.0, 0.0, 0.2172], ["Ga", 0.1667, 0.3333, 0.2172], ["Ga", 0.3333, 0.6667, 0.2172], ["Ga", 0.3333, 0.1667, 0.2172], ["Ga", 0.5, 0.5, 0.2172], ["Ga", 0.6667, 0.8333, 0.2172], ["Ga", 0.5, 0.0, 0.2172], ["Ga", 0.6667, 0.3333, 0.2172], ["Ga", 0.8333, 0.6667, 0.2172], ["Ga", 0.8333, 0.1667, 0.2172], ["N", 0.1667, 0.6667, 0.2306], ["N", 0.3333, 1.0, 0.2306], ["N", 0.1667, 0.1667, 0.2306], ["N", 0.3333, 0.5, 0.2306], ["N", 0.5, 0.8333, 0.2306], ["N", 0.5, 0.3333, 0.2306], ["N", 0.6667, 0.6667, 0.2306], ["N", 0.8333, 1.0, 0.2306], ["N", 0.6667, 0.1667, 0.2306], ["N", 0.8333, 0.5, 0.2306], ["N", 0.0, 0.8333, 0.2306], ["N", 1.0, 0.3333, 0.2306], ["H", 0.3333, 1.0, 0.2519], ["H", 0.1667, 0.1667, 0.2519], ["H", 0.3333, 0.5, 0.2519], ["H", 0.5, 0.8333, 0.2519], ["H", 0.6667, 0.6667, 0.2519], ["H", 0.6667, 0.1667, 0.2519], ["H", 0.8333, 0.5, 0.2519], ["H", 0.0, 0.8333, 0.2519], ["H", 1.0, 0.3333, 0.2519], ["O", 0.9827, 0.861, 0.8278], ["O", 0.9424, 0.5437, 0.6336], ["Ta", 0.919, 0.7993, 0.7907], ["O", 0.7624, 0.6064, 0.7883], ["N", 0.1519, 0.1798, 0.6708], ["Ta", 0.4171, 0.4516, 0.735], ["Si", 0.8161, 0.0125, 0.7667], ["O", 0.1495, 0.4383, 0.8139], ["O", 0.0164, 0.0437, 0.6235], ["O", 0.7132, 0.3424, 0.7611], ["Ta", 0.0719, 0.0339, 0.9214], ["N", 0.0981, 0.4807, 0.7501], ["O", 0.2611, 0.1335, 0.9146], ["O", 0.3417, 0.9166, 0.9068], ["Ta", 0.2565, 0.1642, 0.6989], ["Ta", 0.3625, 0.8522, 0.9389], ["Si", 0.861, 0.862, 0.7232], ["Si", 0.7836, 0.4407, 0.647], ["O", 0.5082, 0.9948, 0.96], ["O", 0.5047, 0.4966, 0.6221], ["N", 0.2263, 0.8334, 0.7303], ["O", 0.2913, 0.6459, 0.9611], ["N", 0.7512, 0.9197, 0.7353], ["O", 0.6596, 0.3401, 0.9628], ["O", 0.0301, 0.7063, 0.7848], ["O", 0.0853, 0.9704, 0.7756], ["Si", 0.5756, 0.8203, 0.7252], ["O", 0.7376, 0.0383, 0.6661], ["Ta", 0.538, 0.2412, 0.7789], ["O", 0.8162, 0.148, 0.8368], ["O", 0.8164, 0.7818, 0.6937], ["O", 0.9216, 0.4161, 0.8568], ["O", 0.3561, 0.8341, 0.6658], ["O", 0.1823, 0.32, 0.6228], ["Si", 0.0, 0.7181, 0.6369], ["O", 0.296, 0.1587, 0.6242], ["O", 0.2945, 0.7751, 0.7755], ["O", 0.744, 0.9633, 0.9156], ["O", 0.5536, 0.8217, 0.6922], ["O", 0.2884, 0.0198, 0.6885], ["O", 0.1365, 0.4778, 0.9179], ["Si", 0.7081, 0.6174, 0.6876], ["O", 0.0772, 0.1742, 0.8265], ["Ta", 0.0028, 0.3168, 0.8394], ["Si", 0.3698, 0.9017, 0.7529], ["Si", 0.5203, 0.3424, 0.9536], ["O", 0.114, 0.3463, 0.8706], ["O", 0.5025, 0.8999, 0.7397], ["O", 0.4007, 0.2773, 0.8693], ["O", 0.2849, 0.4057, 0.7659], ["Ta", 0.8399, 0.1512, 0.9251], ["O", 0.5226, 0.3454, 0.9188], ["O", 0.4238, 0.0651, 0.7621], ["O", 0.6528, 0.3088, 0.8635], ["Ta", 0.7542, 0.5332, 0.7518], ["O", 0.6697, 0.3645, 0.6237], ["O", 0.5022, 0.651, 0.7347], ["O", 0.1452, 0.8018, 0.6208], ["Si", 0.3781, 0.2877, 0.9025], ["O", 0.2073, 0.8393, 0.9601], ["O", 0.783, 0.3206, 0.6671], ["O", 0.2986, 0.0613, 0.8365], ["O", 0.6852, 0.8256, 0.9622], ["Si", 0.7552, 0.1723, 0.8074], ["O", 0.9746, 0.8324, 0.9136], ["Si", 0.1514, 0.3538, 0.9037], ["Ta", 0.1138, 0.6694, 0.7553], ["O", 0.8244, 0.5221, 0.8977], ["O", 0.6828, 0.7006, 0.9155], ["N", 0.5758, 0.7726, 0.6295], ["O", 0.4821, 0.7744, 0.9234], ["O", 0.2546, 0.4221, 0.7117], ["O", 0.8629, 0.7579, 0.7473], ["O", 0.8195, 0.8987, 0.7881], ["Ta", 0.098, 0.4373, 0.7089], ["O", 0.0126, 0.4948, 0.9628], ["O", 0.3446, 0.5563, 0.6532], ["O", 0.3776, 0.206, 0.9636], ["O", 0.0227, 0.9935, 0.7223], ["O", 0.8429, 0.6534, 0.9599], ["O", 0.7713, 0.5415, 0.6697], ["Ta", 0.8243, 0.6601, 0.9227], ["O", 0.537, 0.0036, 0.6256], ["O", 0.4641, 0.3069, 0.8094], ["O", 0.4233, 0.3356, 0.7037], ["N", 0.6083, 0.1864, 0.8113], ["Si", 0.1957, 0.4594, 0.6393], ["O", 0.0332, 0.0138, 0.959], ["Ta", 0.4854, 0.2211, 0.8411], ["O", 0.8695, 0.7254, 0.6236], ["Si", 0.1622, 0.1629, 0.6363], ["O", 0.9083, 0.3069, 0.7978], ["O", 0.1686, 0.3683, 0.9631], ["O", 0.0453, 0.7688, 0.6694], ["Si", 0.1517, 0.4975, 0.9522], ["O", 0.078, 0.4008, 0.6635], ["O", 0.8036, 0.2695, 0.9023], ["Si", 0.5053, 0.6056, 0.6435], ["Ta", 0.2139, 0.8178, 0.6882], ["O", 0.2427, 0.1853, 0.7402], ["O", 0.3093, 0.3853, 0.9059], ["O", 0.9366, 0.2632, 0.704], ["Si", 0.8001, 0.3829, 0.8806], ["O", 0.5252, 0.4861, 0.9631], ["O", 0.5728, 0.6009, 0.6729], ["O", 0.8828, 0.2249, 0.6246], ["O", 0.1772, 0.5462, 0.6139], ["Si", 0.0898, 0.0786, 0.7526], ["Ta", 0.1151, 0.0411, 0.8411], ["Ta", 0.1012, 0.355, 0.7777], ["O", 0.1379, 0.6151, 0.6974], ["Si", 0.6344, 0.807, 0.9306], ["O", 0.8342, 0.1705, 0.9622], ["Ta", 0.8771, 0.2235, 0.6634], ["Ta", 0.5522, 0.8974, 0.6545], ["N", 0.0258, 0.1881, 0.9154], ["O", 0.7169, 0.0624, 0.7814], ["O", 0.9239, 0.57, 0.7365], ["O", 0.5267, 0.4016, 0.7593], ["O", 0.0661, 0.0297, 0.8767], ["O", 0.6607, 0.5433, 0.7184], ["N", 0.9916, 0.1522, 0.763]]}, "structure_after_r2scan": {"lattice_angstrom": [[9.567, 5.524, 0.0], [-9.567, 5.524, 0.0], [0.0, 0.0, 47.828]], "sites_fractional": [["Ga", 0.0094, 0.5079, 0.5876], ["Ga", 0.1658, 0.8371, 0.5845], ["Ga", 0.9954, 0.9999, 0.5855], ["Ga", 0.1673, 0.3341, 0.5828], ["Ga", 0.3186, 0.6588, 0.5843], ["Ga", 0.3304, 0.1681, 0.5881], ["Ga", 0.5008, 0.4972, 0.584], ["Ga", 0.6515, 0.8221, 0.5902], ["Ga", 0.5028, 0.0017, 0.5882], ["Ga", 0.6684, 0.337, 0.5871], ["Ga", 0.8351, 0.6731, 0.5865], ["Ga", 0.8365, 0.1699, 0.5875], ["N", 0.1629, 0.6715, 0.5705], ["N", 0.3372, 0.0045, 0.5747], ["N", 0.1653, 0.1668, 0.5718], ["N", 0.3346, 0.5008, 0.5718], ["N", 0.4912, 0.8288, 0.5744], ["N", 0.4991, 0.329, 0.5731], ["N", 0.6673, 0.669, 0.5734], ["N", 0.8215, 0.9942, 0.5752], ["N", 0.6691, 0.1689, 0.5743], ["N", 0.8378, 0.5045, 0.5743], ["N", 0.9998, 0.8383, 0.5719], ["N", 0.0006, 0.3377, 0.573], ["Ga", 0.1655, 0.6668, 0.531], ["Ga", 0.3346, 0.0012, 0.533], ["Ga", 0.167, 0.1661, 0.5317], ["Ga", 0.3339, 0.5004, 0.5313], ["Ga", 0.4995, 0.8332, 0.533], ["Ga", 0.4996, 0.3317, 0.5324], ["Ga", 0.6677, 0.6683, 0.5325], ["Ga", 0.8308, 0.9986, 0.5334], ["Ga", 0.6671, 0.1671, 0.5331], ["Ga", 0.8344, 0.5009, 0.533], ["Ga", 0.9998, 0.8339, 0.5318], ["Ga", 0.9994, 0.3343, 0.5321], ["N", 0.0, 0.5, 0.519], ["N", 0.1667, 0.8333, 0.519], ["N", 0.0, 0.0, 0.519], ["N", 0.1667, 0.3333, 0.519], ["N", 0.3333, 0.6667, 0.519], ["N", 0.3333, 0.1667, 0.519], ["N", 0.5, 0.5, 0.519], ["N", 0.6667, 0.8333, 0.519], ["N", 0.5, 0.0, 0.519], ["N", 0.6667, 0.3333, 0.519], ["N", 0.8333, 0.6667, 0.519], ["N", 0.8333, 0.1667, 0.519], ["Ga", 0.0, 0.5, 0.478], ["Ga", 0.1667, 0.8333, 0.478], ["Ga", 0.0, 0.0, 0.478], ["Ga", 0.1667, 0.3333, 0.478], ["Ga", 0.3333, 0.6667, 0.478], ["Ga", 0.3333, 0.1667, 0.478], ["Ga", 0.5, 0.5, 0.478], ["Ga", 0.6667, 0.8333, 0.478], ["Ga", 0.5, 0.0, 0.478], ["Ga", 0.6667, 0.3333, 0.478], ["Ga", 0.8333, 0.6667, 0.478], ["Ga", 0.8333, 0.1667, 0.478], ["N", 0.1667, 0.6667, 0.4646], ["N", 0.3333, 1.0, 0.4646], ["N", 0.1667, 0.1667, 0.4646], ["N", 0.3333, 0.5, 0.4646], ["N", 0.5, 0.8333, 0.4646], ["N", 0.5, 0.3333, 0.4646], ["N", 0.6667, 0.6667, 0.4646], ["N", 0.8333, 1.0, 0.4646], ["N", 0.6667, 0.1667, 0.4646], ["N", 0.8333, 0.5, 0.4646], ["N", 0.0, 0.8333, 0.4646], ["N", 1.0, 0.3333, 0.4646], ["Ga", 0.1667, 0.6667, 0.4237], ["Ga", 0.3333, 1.0, 0.4237], ["Ga", 0.1667, 0.1667, 0.4237], ["Ga", 0.3333, 0.5, 0.4237], ["Ga", 0.5, 0.8333, 0.4237], ["Ga", 0.5, 0.3333, 0.4237], ["Ga", 0.6667, 0.6667, 0.4237], ["Ga", 0.8333, 1.0, 0.4237], ["Ga", 0.6667, 0.1667, 0.4237], ["Ga", 0.8333, 0.5, 0.4237], ["Ga", 0.0, 0.8333, 0.4237], ["Ga", 1.0, 0.3333, 0.4237], ["N", 0.0, 0.5, 0.4103], ["N", 0.1667, 0.8333, 0.4103], ["N", 0.0, 0.0, 0.4103], ["N", 0.1667, 0.3333, 0.4103], ["N", 0.3333, 0.6667, 0.4103], ["N", 0.3333, 0.1667, 0.4103], ["N", 0.5, 0.5, 0.4103], ["N", 0.6667, 0.8333, 0.4103], ["N", 0.5, 0.0, 0.4103], ["N", 0.6667, 0.3333, 0.4103], ["N", 0.8333, 0.6667, 0.4103], ["N", 0.8333, 0.1667, 0.4103], ["Ga", 0.0, 0.5, 0.3694], ["Ga", 0.1667, 0.8333, 0.3694], ["Ga", 0.0, 0.0, 0.3694], ["Ga", 0.1667, 0.3333, 0.3694], ["Ga", 0.3333, 0.6667, 0.3694], ["Ga", 0.3333, 0.1667, 0.3694], ["Ga", 0.5, 0.5, 0.3694], ["Ga", 0.6667, 0.8333, 0.3694], ["Ga", 0.5, 0.0, 0.3694], ["Ga", 0.6667, 0.3333, 0.3694], ["Ga", 0.8333, 0.6667, 0.3694], ["Ga", 0.8333, 0.1667, 0.3694], ["N", 0.1667, 0.6667, 0.356], ["N", 0.3333, 1.0, 0.356], ["N", 0.1667, 0.1667, 0.356], ["N", 0.3333, 0.5, 0.356], ["N", 0.5, 0.8333, 0.356], ["N", 0.5, 0.3333, 0.356], ["N", 0.6667, 0.6667, 0.356], ["N", 0.8333, 1.0, 0.356], ["N", 0.6667, 0.1667, 0.356], ["N", 0.8333, 0.5, 0.356], ["N", 0.0, 0.8333, 0.356], ["N", 1.0, 0.3333, 0.356], ["H", 0.3333, 1.0, 0.3347], ["H", 0.1667, 0.1667, 0.3347], ["H", 0.3333, 0.5, 0.3347], ["H", 0.5, 0.8333, 0.3347], ["H", 0.6667, 0.6667, 0.3347], ["H", 0.6667, 0.1667, 0.3347], ["H", 0.8333, 0.5, 0.3347], ["H", 0.0, 0.8333, 0.3347], ["H", 1.0, 0.3333, 0.3347], ["Ga", 0.9986, 0.4985, 0.0012], ["Ga", 0.1714, 0.8319, 0.9982], ["Ga", 0.0037, 0.9993, 0.999], ["Ga", 0.1681, 0.3336, 0.0008], ["Ga", 0.3296, 0.6629, 0.0005], ["Ga", 0.3376, 0.1683, 0.001], ["Ga", 0.503, 0.4988, 0.0007], ["Ga", 0.6662, 0.8301, 0.0002], ["Ga", 0.5015, 0.001, 0.9989], ["Ga", 0.6679, 0.3323, 0.0009], ["Ga", 0.8332, 0.6634, 0.9998], ["Ga", 0.835, 0.1664, 0.0017], ["N", 0.166, 0.6657, 0.0142], ["N", 0.3351, 0.9995, 0.0132], ["N", 0.1673, 0.166, 0.0129], ["N", 0.3367, 0.5008, 0.0136], ["N", 0.4987, 0.831, 0.0125], ["N", 0.503, 0.3337, 0.0155], ["N", 0.6699, 0.6663, 0.0136], ["N", 0.836, 0.9979, 0.0126], ["N", 0.6673, 0.1646, 0.0135], ["N", 0.8339, 0.4995, 0.0137], ["N", 0.0024, 0.8318, 0.0117], ["N", 0.9999, 0.3315, 0.0145], ["Ga", 0.1667, 0.6671, 0.0543], ["Ga", 0.3336, 0.9997, 0.0538], ["Ga", 0.1668, 0.1667, 0.054], ["Ga", 0.3342, 0.5005, 0.0542], ["Ga", 0.4995, 0.8331, 0.0537], ["Ga", 0.5004, 0.3335, 0.0549], ["Ga", 0.6671, 0.6663, 0.0542], ["Ga", 0.8341, 0.9995, 0.0539], ["Ga", 0.666, 0.1662, 0.0542], ["Ga", 0.8333, 0.5, 0.0543], ["Ga", 0.0008, 0.833, 0.0533], ["Ga", 0.0001, 0.3334, 0.0547], ["N", 0.0, 0.5, 0.0677], ["N", 0.1667, 0.8333, 0.0677], ["N", 0.0, 0.0, 0.0677], ["N", 0.1667, 0.3333, 0.0677], ["N", 0.3333, 0.6667, 0.0677], ["N", 0.3333, 0.1667, 0.0677], ["N", 0.5, 0.5, 0.0677], ["N", 0.6667, 0.8333, 0.0677], ["N", 0.5, 0.0, 0.0677], ["N", 0.6667, 0.3333, 0.0677], ["N", 0.8333, 0.6667, 0.0677], ["N", 0.8333, 0.1667, 0.0677], ["Ga", 0.0, 0.5, 0.1086], ["Ga", 0.1667, 0.8333, 0.1086], ["Ga", 0.0, 0.0, 0.1086], ["Ga", 0.1667, 0.3333, 0.1086], ["Ga", 0.3333, 0.6667, 0.1086], ["Ga", 0.3333, 0.1667, 0.1086], ["Ga", 0.5, 0.5, 0.1086], ["Ga", 0.6667, 0.8333, 0.1086], ["Ga", 0.5, 0.0, 0.1086], ["Ga", 0.6667, 0.3333, 0.1086], ["Ga", 0.8333, 0.6667, 0.1086], ["Ga", 0.8333, 0.1667, 0.1086], ["N", 0.1667, 0.6667, 0.122], ["N", 0.3333, 1.0, 0.122], ["N", 0.1667, 0.1667, 0.122], ["N", 0.3333, 0.5, 0.122], ["N", 0.5, 0.8333, 0.122], ["N", 0.5, 0.3333, 0.122], ["N", 0.6667, 0.6667, 0.122], ["N", 0.8333, 1.0, 0.122], ["N", 0.6667, 0.1667, 0.122], ["N", 0.8333, 0.5, 0.122], ["N", 0.0, 0.8333, 0.122], ["N", 1.0, 0.3333, 0.122], ["Ga", 0.1667, 0.6667, 0.1629], ["Ga", 0.3333, 1.0, 0.1629], ["Ga", 0.1667, 0.1667, 0.1629], ["Ga", 0.3333, 0.5, 0.1629], ["Ga", 0.5, 0.8333, 0.1629], ["Ga", 0.5, 0.3333, 0.1629], ["Ga", 0.6667, 0.6667, 0.1629], ["Ga", 0.8333, 1.0, 0.1629], ["Ga", 0.6667, 0.1667, 0.1629], ["Ga", 0.8333, 0.5, 0.1629], ["Ga", 0.0, 0.8333, 0.1629], ["Ga", 1.0, 0.3333, 0.1629], ["N", 0.0, 0.5, 0.1763], ["N", 0.1667, 0.8333, 0.1763], ["N", 0.0, 0.0, 0.1763], ["N", 0.1667, 0.3333, 0.1763], ["N", 0.3333, 0.6667, 0.1763], ["N", 0.3333, 0.1667, 0.1763], ["N", 0.5, 0.5, 0.1763], ["N", 0.6667, 0.8333, 0.1763], ["N", 0.5, 0.0, 0.1763], ["N", 0.6667, 0.3333, 0.1763], ["N", 0.8333, 0.6667, 0.1763], ["N", 0.8333, 0.1667, 0.1763], ["Ga", 0.0, 0.5, 0.2172], ["Ga", 0.1667, 0.8333, 0.2172], ["Ga", 0.0, 0.0, 0.2172], ["Ga", 0.1667, 0.3333, 0.2172], ["Ga", 0.3333, 0.6667, 0.2172], ["Ga", 0.3333, 0.1667, 0.2172], ["Ga", 0.5, 0.5, 0.2172], ["Ga", 0.6667, 0.8333, 0.2172], ["Ga", 0.5, 0.0, 0.2172], ["Ga", 0.6667, 0.3333, 0.2172], ["Ga", 0.8333, 0.6667, 0.2172], ["Ga", 0.8333, 0.1667, 0.2172], ["N", 0.1667, 0.6667, 0.2306], ["N", 0.3333, 1.0, 0.2306], ["N", 0.1667, 0.1667, 0.2306], ["N", 0.3333, 0.5, 0.2306], ["N", 0.5, 0.8333, 0.2306], ["N", 0.5, 0.3333, 0.2306], ["N", 0.6667, 0.6667, 0.2306], ["N", 0.8333, 1.0, 0.2306], ["N", 0.6667, 0.1667, 0.2306], ["N", 0.8333, 0.5, 0.2306], ["N", 0.0, 0.8333, 0.2306], ["N", 1.0, 0.3333, 0.2306], ["H", 0.3333, 1.0, 0.2519], ["H", 0.1667, 0.1667, 0.2519], ["H", 0.3333, 0.5, 0.2519], ["H", 0.5, 0.8333, 0.2519], ["H", 0.6667, 0.6667, 0.2519], ["H", 0.6667, 0.1667, 0.2519], ["H", 0.8333, 0.5, 0.2519], ["H", 0.0, 0.8333, 0.2519], ["H", 1.0, 0.3333, 0.2519], ["O", 0.9778, 0.8441, 0.8276], ["O", 0.945, 0.5354, 0.6329], ["Ta", 0.9173, 0.789, 0.7904], ["O", 0.7589, 0.5979, 0.7882], ["N", 0.1105, 0.1754, 0.6699], ["Ta", 0.4043, 0.4385, 0.7355], ["Si", 0.807, 0.9979, 0.7672], ["O", 0.1353, 0.4253, 0.8142], ["O", 0.0133, 0.0359, 0.6228], ["O", 0.7071, 0.3354, 0.763], ["Ta", 0.0643, 0.0221, 0.922], ["N", 0.0825, 0.4688, 0.7505], ["O", 0.2529, 0.1243, 0.9144], ["O", 0.3378, 0.9154, 0.9077], ["Ta", 0.2224, 0.1582, 0.6982], ["Ta", 0.3583, 0.8478, 0.9393], ["Si", 0.8548, 0.8507, 0.7228], ["Si", 0.7913, 0.4234, 0.6481], ["O", 0.5049, 0.9889, 0.9604], ["O", 0.5015, 0.4898, 0.6214], ["N", 0.2249, 0.8516, 0.7292], ["O", 0.2861, 0.6415, 0.9611], ["N", 0.7427, 0.9041, 0.7355], ["O", 0.6519, 0.3333, 0.9629], ["O", 0.0288, 0.7001, 0.7807], ["O", 0.0823, 0.9649, 0.7757], ["Si", 0.5683, 0.8072, 0.7246], ["O", 0.7431, 0.029, 0.6665], ["Ta", 0.5323, 0.2316, 0.7803], ["O", 0.8048, 0.1301, 0.8374], ["O", 0.8164, 0.768, 0.6937], ["O", 0.9087, 0.399, 0.8572], ["O", 0.3647, 0.8446, 0.6691], ["O", 0.1804, 0.3227, 0.6234], ["Si", 0.9969, 0.7076, 0.6371], ["O", 0.2916, 0.1625, 0.626], ["O", 0.2873, 0.7582, 0.7706], ["O", 0.7383, 0.9505, 0.9163], ["O", 0.5552, 0.8053, 0.6913], ["O", 0.2587, 0.0218, 0.6854], ["O", 0.128, 0.4684, 0.918], ["Si", 0.7096, 0.6021, 0.6873], ["O", 0.0665, 0.1593, 0.8273], ["Ta", 0.9909, 0.3, 0.8398], ["Si", 0.3657, 0.8971, 0.7509], ["Si", 0.5123, 0.3355, 0.9537], ["O", 0.1009, 0.3298, 0.8713], ["O", 0.4962, 0.8929, 0.7369], ["O", 0.3915, 0.2706, 0.8694], ["O", 0.273, 0.3967, 0.7663], ["Ta", 0.8311, 0.1382, 0.9257], ["O", 0.5132, 0.3376, 0.919], ["O", 0.4218, 0.055, 0.7632], ["O", 0.6402, 0.2916, 0.8654], ["Ta", 0.7461, 0.5226, 0.7516], ["O", 0.674, 0.3488, 0.6251], ["O", 0.4902, 0.6385, 0.735], ["O", 0.1433, 0.8004, 0.6217], ["Si", 0.3686, 0.2793, 0.9028], ["O", 0.2045, 0.8363, 0.9607], ["O", 0.8067, 0.3098, 0.6669], ["O", 0.2912, 0.0483, 0.8378], ["O", 0.672, 0.8134, 0.9627], ["Si", 0.743, 0.1539, 0.8081], ["O", 0.962, 0.8203, 0.9143], ["Si", 0.1409, 0.3421, 0.9043], ["Ta", 0.1092, 0.6645, 0.7501], ["O", 0.8151, 0.5087, 0.8981], ["O", 0.6704, 0.6864, 0.9162], ["N", 0.5798, 0.7686, 0.6297], ["O", 0.4743, 0.7671, 0.9232], ["O", 0.2393, 0.4119, 0.7129], ["O", 0.8613, 0.7495, 0.7468], ["O", 0.8153, 0.8862, 0.7883], ["Ta", 0.0869, 0.4322, 0.7091], ["O", 0.0087, 0.4917, 0.9631], ["O", 0.3515, 0.5551, 0.6544], ["O", 0.3695, 0.1999, 0.9639], ["O", 0.0158, 0.9898, 0.7219], ["O", 0.8344, 0.6463, 0.9604], ["O", 0.7731, 0.5197, 0.6715], ["Ta", 0.8129, 0.6468, 0.9232], ["O", 0.5379, 0.9971, 0.6261], ["O", 0.4599, 0.298, 0.8105], ["O", 0.3977, 0.323, 0.7025], ["N", 0.5994, 0.173, 0.8122], ["Si", 0.2017, 0.4659, 0.6401], ["O", 0.0292, 0.0054, 0.9596], ["Ta", 0.4756, 0.2093, 0.8424], ["O", 0.8649, 0.7136, 0.6245], ["Si", 0.1523, 0.162, 0.6359], ["O", 0.8951, 0.2894, 0.7983], ["O", 0.164, 0.3643, 0.9635], ["O", 0.0379, 0.7507, 0.67], ["Si", 0.1465, 0.4923, 0.9522], ["O", 0.0853, 0.4152, 0.6645], ["O", 0.7959, 0.2576, 0.9032], ["Si", 0.5095, 0.601, 0.6431], ["Ta", 0.2127, 0.8254, 0.6882], ["O", 0.2334, 0.1803, 0.7401], ["O", 0.3, 0.3768, 0.9065], ["O", 0.9392, 0.2515, 0.7047], ["Si", 0.7903, 0.369, 0.8815], ["O", 0.5178, 0.4795, 0.9631], ["O", 0.5791, 0.5884, 0.6714], ["O", 0.891, 0.2121, 0.6247], ["O", 0.1874, 0.5549, 0.6149], ["Si", 0.0822, 0.0719, 0.7531], ["Ta", 0.1058, 0.0261, 0.8414], ["Ta", 0.0873, 0.3453, 0.778], ["O", 0.1392, 0.6258, 0.7038], ["Si", 0.6247, 0.795, 0.931], ["O", 0.8289, 0.1604, 0.9627], ["Ta", 0.8997, 0.2063, 0.6633], ["Ta", 0.5572, 0.8936, 0.6549], ["N", 0.0189, 0.177, 0.9168], ["O", 0.7047, 0.0429, 0.7822], ["O", 0.9087, 0.5534, 0.7345], ["O", 0.5165, 0.3911, 0.7591], ["O", 0.056, 0.0148, 0.8769], ["O", 0.6508, 0.5304, 0.7181], ["N", 0.9802, 0.1399, 0.7635]]}, "definitions": "The barrier for holes is the channel's valence edge less the insulator's, and that for electrons is the insulator's conduction edge less the channel's. By our own rule, the glass's valence edge passes over one filled level for every 20 anions, which in oxides usually puts it 0.2 to 0.7 eV under the highest, and with nitrogen can put it further. Its conduction edge passes over up to as many empty levels that are spread over fewer than ten atoms.", "run_times": ["r²SCAN and HSE06 on the channel's crystal (4 atoms): 11 s on 16 vCPUs (Intel Xeon).", "melt, quench and vibrations of the glass with PET-MAD, 6 runs (107 atoms): 2,102 to 2,209 s each on 4 vCPUs (AMD EPYC).", "r²SCAN relaxation of the glass in the DFT code, 6 runs (107 atoms): 176 to 230 s each on 16 vCPUs (AMD EPYC, Intel Xeon).", "levels of the glass in the DFT code, once with HSE06 and twice with dielectric-dependent PBE0, 6 runs (107 atoms): 232 to 495 s each on 16 vCPUs (AMD EPYC, Intel Xeon).", "melt and quench of the insulator on the channel with PET-MAD, 10 runs (290 atoms): 1,155 to 1,581 s each on 16 vCPUs (AMD EPYC).", "r²SCAN relaxation of the stack in the DFT code, 10 runs (380 atoms): 465 to 951 s each on 16 vCPUs (AMD EPYC, Intel Xeon)."]}